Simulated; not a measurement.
{"formula": "Na4GeSe4·14H2O", "space_group": "C2", "property": "band gap under pressure", "method": {"name": "r²SCAN+rVV10, from cells of slightly less and more volume with the shape and atoms relaxed, at 0 K", "program": "dft", "known_error": "In our tests of r²SCAN on nine mostly stiff crystals without moments, the gap's dE/d ln V was on average 1.0 eV from the measured one and its dE/dP 7 meV per GPa, though a soft crystal's error per GPa can be many times that."}, "notes": ["Its molecules, chains or layers are only weakly bound to one another, so the modulus, and any slope per GPa, is rough.", "The remaining notes are on the crystal's structure and ground state.", "The gap in r²SCAN+rVV10 is typically 20 to 30% too narrow, by our tests."], "values": {"gap_slope_with_pressure_meV_per_GPa": 83.7, "gap_slope_with_log_volume_eV": -1.91, "least_direct_gap_slope_with_log_volume_eV": -2.27, "hydrostatic_bulk_modulus_GPa": 22.8}, "structure": {"cell": {"a": 12.746, "b": 10.877, "c": 8.041, "beta": 107.72}, "sites": [["Na", "4c", 0.1445, 0, 0.5897], ["Na", "4c", 0.166, 0.7046, 0.3214], ["Ge", "2a", 0, 0.2848, 0], ["O", "4c", 0.0072, 0.9771, 0.3068], ["O", "4c", 0.0298, 0.7165, 0.8161], ["O", "4c", 0.141, 0.2142, 0.5533], ["O", "4c", 0.1416, 0.7853, 0.5787], ["O", "4c", 0.171, 0.849, 0.093], ["O", "4c", 0.187, 0.5084, 0.4781], ["O", "4c", 0.2227, 0.563, 0.1416], ["H", "4c", 0.0102, 0.8958, 0.2602], ["H", "4c", 0.0386, 0.0326, 0.2378], ["H", "4c", 0.0404, 0.6271, 0.8296], ["H", "4c", 0.0823, 0.753, 0.9201], ["H", "4c", 0.091, 0.7561, 0.6401], ["H", "4c", 0.1033, 0.2701, 0.6119], ["H", "4c", 0.1139, 0.2338, 0.4296], ["H", "4c", 0.1213, 0.4666, 0.4026], ["H", "4c", 0.1514, 0.9364, 0.0845], ["H", "4c", 0.1692, 0.5102, 0.06], ["H", "4c", 0.1805, 0.5014, 0.5943], ["H", "4c", 0.213, 0.759, 0.6594], ["H", "4c", 0.2347, 0.0978, 0.9306], ["H", "4c", 0.2481, 0.8494, 0.095], ["Se", "4c", 0.0484, 0.4107, 0.7946], ["Se", "4c", 0.1504, 0.1592, 0.1377]], "relaxed_in": "r²SCAN+rVV10", "starting_structure": "a calculated one from the Materials Project"}, "ground_state": {"method": "r²SCAN+rVV10", "program": "dft", "energy_above_hull_meV_per_atom": 0, "band_gap_eV": 2.73, "magnetic_order": "none"}, "notes_on_the_results": {"notes": ["With 2% less and more volume (steps of 0.02 in ln V), and the shape and atoms relaxed, the pressure changes by +0.48 and −0.43 GPa, which is a bulk modulus of 22.8 GPa. Each 1% of volume changes a by 0.33%, b by 0.32% and c by 0.35%, and the angles too.", "The r²SCAN+rVV10 gap changes by +37 meV when squeezed and by −40 meV when stretched, so dE/d ln V is −1.91 eV and dE/dP is 83.7 meV per GPa.", "The least direct gap changes by +46 meV when squeezed and by −45 meV when stretched, so its dE/d ln V is −2.27 eV and its dE/dP is 99.4 meV per GPa."]}, "run_times": {"this_property": ["r²SCAN+rVV10 relaxation in a fixed cell, 7 runs (51 atoms, 80 k-points): from 34 s (1 step) to 83 s (5 steps) on 16 vCPUs (AMD EPYC), summing to 7.2 min.", "r²SCAN+rVV10 single point with band energies, 3 runs (51 atoms, 18 k-points): from 18 s to 26 s (both of those: bands at 51 k-points) on 16 vCPUs (AMD EPYC), summing to 65 s.", "Together these used 2.2 vCPU-hours."]}}